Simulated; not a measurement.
{"formula": "HfNb2AlC2", "space_group": "P6_3/mmc", "property": "plasma frequency and Fermi velocity", "method": {"name": "r²SCAN", "program": "The DFT code and BoltzTraP2 26.3.1", "known_error": "In our tests on 28 metals, its plasma frequencies missed the measured ones by 13% in the median and were mostly too high, most of all in the magnets Fe and FeSn, at 1.7 and 2.6 times the measured."}, "notes": ["BoltzTraP2 interpolated the bands from 644 irreducible k-points. The sums over the Fermi surface are at 300 K, without spin–orbit coupling. The plasma frequency is Drude's, unscreened. All electrons are taken to have one mean free path λ, which isn't calculated. Correlations that make electrons heavier are left out."], "values": {"plasma_frequency_eV": 3.78, "rms_fermi_velocity_1e5_m_per_s": 5.51, "resistivity_times_mean_free_path_1e-16_ohm_m2": 19.4, "lowest_plasma_frequency_eV": 1.89, "highest_plasma_frequency_eV": 4.43, "resistivity_times_mean_free_path_along_best_axis_1e-16_ohm_m2": 14.5, "resistivity_times_mean_free_path_along_worst_axis_1e-16_ohm_m2": 62.0}, "structure": {"cell": {"a": 3.164, "c": 19.221}, "sites": [["Hf", "2a", 0, 0, 0], ["Nb", "4f", "1/3", "2/3", 0.135], ["Al", "2b", 0, 0, 0.25], ["C", "4f", "1/3", "2/3", 0.5727]], "relaxed_in": "r²SCAN", "starting_structure": "a calculated one, made by putting other elements into a structure from the Materials Project or the Crystallography Open Database and relaxing it with the learned potential PET-OMat"}, "ground_state": {"method": "r²SCAN", "program": "dft", "energy_above_hull_meV_per_atom": 0, "magnetic_order": "none"}, "notes_on_the_results": {"notes": ["The plasma frequency is 4.43 eV in the ab plane and 1.89 along c, with a root mean square of 3.78. On their own k-mesh, these sums have 0.25 states per eV and atom at the Fermi level.", "The resistivity times λ is 14.5 × 10⁻¹⁶ Ω m² in the ab plane and 62.0 along c, with a harmonic mean of 19.4."]}, "run_times": {"this_property": ["r²SCAN single point with band energies (12 atoms, 294 k-points, bands at 54 k-points): 16 s on 4 vCPUs (AMD EPYC).", "r²SCAN single point with band energies, 6 runs (12 atoms, 294 k-points): from 11 s (bands at 144 k-points) to 18 s (bands at 644 k-points) on 16 vCPUs (AMD EPYC), summing to 87 s.", "BoltzTraP2, band interpolation and Boltzmann transport, 4 runs (12 atoms, 7 bands): from 4 s (255 irreducible k-points) to 9 s (644 irreducible k-points) on 4 vCPUs (AMD EPYC), summing to 23 s.", "Together these used 26 vCPU-minutes."]}}